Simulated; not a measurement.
{"formula": "Ag5Au6", "space_group": "C2/m", "property": "Bader charges", "method": {"name": "r²SCAN, with Bader's analysis of the density", "program": "our DFT code", "known_error": "In our tests on over 100 crystals, our DFT code's and VASP's mean charges of an element differed by 0.01 e in the median, and by about 0.3 e at most, in perchlorates, where our DFT code's match a calculation with all the electrons."}, "notes": ["Sites are numbered by element in the order of the structure's list, and are given only where an element's atoms differ by 0.05 e or more.", "A Bader charge is not an oxidation state: in a salt it's usually smaller, and in an alloy it also counts how the atoms share the space.", "Our own script averages the atoms' charges, and gives any maximum of the density on a bond between two like atoms of a non-metal or metalloid to those atoms.", "Electrons between the atoms, as in an electride, count as an atom's unless the density has a maximum there.", "The values leave out spin–orbit coupling."], "structure": {"cell": {"a": 8.248, "b": 10.932, "c": 4.841, "beta": 114.55}, "sites": [["Ag", "2a", 0, 0, 0], ["Ag", "4g", 0, 0.2751, 0], ["Ag", "4h", 0, 0.1365, 0.5], ["Au", "4i", 0.3096, 0, 0.8847], ["Au", "8j", 0.1885, 0.3626, 0.619]], "relaxed_in": "r²SCAN", "starting_structure": "a calculated one from the Alexandria database"}, "values": {"mean_charges_e": {"Ag": 0.2, "Au": -0.17}, "charges_of_unlike_sites_e": {"Ag1": 0.17, "Ag2": 0.24, "Ag3": 0.19}, "mean_basin_volumes_Å3": {"Ag": 16.2, "Au": 19.6}}, "ground_state": {"method": "r²SCAN", "program": "our DFT code", "energy_above_hull_meV_per_atom": 62, "magnetic_order": "none"}, "run_times": {"this_property": ["Our DFT code, r²SCAN single point with Bader charges (11 atoms, 490 k-points): 35 s on 16 vCPUs (Intel Xeon)."]}}